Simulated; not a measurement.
{"formula": "CsLiSO4", "space_group": "Pnma", "property": "point defect", "of": {"defect": "N on O's site", "site": ["O", "4c", 0.2653, 0.25, 0.7255]}, "method": {"name": "r²SCAN supercell at one k-point, searched from several starting structures in PBEsol, corrected for its size, and set against HSE06's band edges", "program": "VASP 6.6.1, with our DFT code for the band edges and the permittivity, and pydefect 0.10.1 for the correction", "known_error": "Twenty-four acceptors' levels were 0.26 eV from measured ones on average, and mostly too deep; formation energies were 0.5 eV off for Schottky and Frenkel pairs, nearly all in halides, and a like calculation of neutral oxygen vacancies was 0.8 eV off."}, "notes": ["Each charge's spin was chosen at a k-point that splits degenerate levels, and in PBEsol unless another came close there, so a higher one may be the true one. Only the nearest neighbours are listed, so longer bonds may be left out. HSE06 often makes so wide a gap too narrow, by a few tenths of an eV or, in the widest, by over 2 eV, so levels may lie further from one edge or both than is given, and one just inside the true gap may be missed. The edges' error also passes into the formation energies of charged states, and of those with a shallow or localised carrier.", "The remaining notes are on the crystal's structure and ground state.", "The gap in r²SCAN is typically 20 to 30% too narrow, by our tests."], "caution": "Some of these results are doubtful; see the notes after them.", "values": {"host_band_gap_eV": 7.13, "stable_charges": [1, 0, -1], "transition_levels": [{"charges": "+1/0", "above_valence_band_eV": 1.33, "below_conduction_band_eV": 5.8}, {"charges": "0/-1", "above_valence_band_eV": 3.3, "below_conduction_band_eV": 3.83}], "formation_energy_with_fermi_level_at_valence_band_top_eV": {"+1": 2.01, "0": 3.34, "-1": 6.64}, "formation_energy_with_fermi_level_in_mid_gap_eV": 3.07, "growth_for_these_energies": {"favours_the_defect": "most", "chemical_potentials_from_elements_at_0_K_eV": {"N": -1.03, "O": -2.5}, "in_equilibrium_with": ["N₂ gas at 1000 K and 1 bar", "solid Cs₂SO₄ from the Materials Project", "solid Li₂S from the Materials Project"]}, "unpaired_electrons": {"+1": 2, "0": 1, "-1": 0}, "capture_of_a_carrier": {"charge_before": 0, "captures": "electron", "zero_phonon_line_eV": 3.83, "relaxation_energy_eV": 1.54, "mean_phonon_energy_meV": 87, "huang_rhys_factor": null, "classical_barrier_to_nonradiative_capture_eV": 0.85, "emission_peak_if_radiative_eV": 2.29, "emission_width_at_300_K_eV": 0.89}}, "structure": {"cell": {"a": 8.659, "b": 5.456, "c": 9.567}, "sites": [["Cs", "4c", 0.0034, 0.25, 0.2184], ["Li", "4c", 0.3204, 0.25, 0.9171], ["S", "4c", 0.2091, 0.25, 0.5798], ["O", "4c", 0.0391, 0.25, 0.5783], ["O", "4c", 0.2653, 0.25, 0.7255], ["O", "8d", 0.2316, 0.5291, 0.0071]], "relaxed_in": "r²SCAN", "starting_structure": "a measured one from the Crystallography Open Database"}, "ground_state": {"method": "r²SCAN", "program": "our DFT code", "energy_above_hull_meV_per_atom": 0, "magnetic_order": "none"}, "notes_on_the_results": {"notes": ["The perfect crystal gains by a distortion that a defect or a carrier set off in another calculation, so it is probably unstable at 0 K, and these numbers are for the undistorted form.", "Charges from +1 to −1 were calculated, in a supercell of 56 atoms whose images lie 10.2 Å apart. There, at one mean-value k-point, away from Γ, VASP relaxed 14 defect structures with PBEsol, and then, with r²SCAN, the best at each charge that the defect held. A relaxation stops, often at its first step in the second functional, once it is predicted to gain under 4 meV more in the first or 8 meV in the second, and that gain is counted. One that runs out of steps may have up to 50 meV left. The size correction (after Kumagai and Oba) uses a static permittivity taken as 6.2 to 8.7 by axis. In our DFT code's perturbation theory with r²SCAN a polar vibration is imaginary, at 39i cm⁻¹, so the crystal has no static permittivity of its own, and that vibration is taken as real and very soft. Of three sites it is on the one that is lowest at a charge of −1, by 0.00 and 0.00 eV in PBEsol. Its other charges were started only there, and on another site its levels may differ.", "Aligned by the mean electrostatic potential, HSE06's valence-band top lies 0.84 eV below r²SCAN's, and its conduction-band bottom 0.18 eV above r²SCAN's, whose gap is 6.11 eV with the supercell's settings. Unless it is said below, a deep level stays put while those edges move, so its depth changes by that edge's shift.", "At a charge of −1, it has 1 S at 1.48 Å and 1 Li at 1.87 Å, where O had 1 S at 1.48 Å and 1 Li at 1.89 Å. At a charge of 0, with one unpaired electron and 72% of the atoms' spin on one N, it has 1 S at 1.55 Å and 1 Li at 1.98 Å, where O had 1 S at 1.48 Å and 1 Li at 1.89 Å, and lies 0.4 Å off the site. At a charge of +1, with two unpaired electrons and 72% of the atoms' spin on one N, it has 1 S at 1.63 Å and 1 Li at 2.08 Å, where O had 1 S at 1.48 Å and 1 Li at 1.89 Å.", "At a charge of 0 the defect can capture an electron from the conduction-band bottom, which frees 3.83 eV. The atoms then move, by 6.3 amu^½ Å in mass-weighted distance, and give 1.54 eV to phonons, so the emission peaks at 2.29 eV. Of that relaxation, 0.56 eV is the correction for the cell's size, mostly for the ions' polarisation beyond it. The motion and its forces are only those within the cell. By the forces that set off that motion, the phonons' mean energy is 87 meV, and so the Huang–Rhys factor is 18. That makes the band 0.86 eV wide at half its height in the cold, and 0.89 eV at 300 K. The two states' parabolas cross 0.85 eV up, which is the classical barrier to capture without light. Any error in HSE06's gap passes into these energies. Stiff modes rule the phonons' mean energy, and far softer ones the atoms' motion, so that Huang–Rhys factor can't be trusted. The electron is taken from its band's edge, though by this method it first traps itself in this crystal, by 0.96 eV, which would lower the zero-phonon line by as much. In our tests in GaN, this method's emission peaks were 0.15 to 0.9 eV too low.", "N₂ and O₂ are taken as no richer than at 1000 K and 1 bar, and all else is at 0 K. With the Fermi level less than 0.49 eV below the conduction-band bottom its energy is below zero, so it would form until it had pushed the Fermi level back.", "Another form of this crystal is 1 meV per atom lower, so this one may be unstable to a distortion that this supercell can't hold."]}, "run_times": {"this_property": ["Our DFT code, r²SCAN single point (28 atoms, 24 k-points): 15 s on 4 vCPUs (AMD EPYC).", "Our DFT code, HSE06 single point (28 atoms, 18 k-points): 75 s on 16 vCPUs (AMD EPYC).", "Our DFT code, r²SCAN single point with band energies (28 atoms, 54 k-points, bands at 4 k-points): 20 s on 4 vCPUs (AMD EPYC).", "Our DFT code, r²SCAN DFPT Γ-point phonons, permittivity and Born charges with their ground state (28 atoms, 24 k-points, further k-points of its own for the field's response): 76 s on 16 vCPUs (AMD EPYC).", "pydefect, finite-size charge corrections, 14 runs: 2 to 3 s each on 4 vCPUs (AMD EPYC), summing to 33 s.", "Its runs, timed or not, include those on the perfect crystal, and any on an element, but not those behind its hull of competing phases."]}}